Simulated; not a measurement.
{"formula": "Cs2RbMn3Cl9", "space_group": "R-3m", "property": "Bader charges", "method": {"name": "r²SCAN+U+rVV10 (U = 1.7 eV on Mn), with Bader's analysis of the density", "program": "our DFT code", "known_error": "In our tests on over 100 crystals, our DFT code's and VASP's mean charges of an element differed by 0.01 e in the median, and by about 0.3 e at most, in perchlorates, where our DFT code's match a calculation with all the electrons."}, "notes": ["A Bader charge is not an oxidation state: in a salt it's usually smaller, and in an alloy it also counts how the atoms share the space.", "Our own script averages the atoms' charges, and gives any maximum of the density on a bond between two like atoms of a non-metal or metalloid to those atoms.", "The remaining notes are on the crystal's structure and ground state.", "In our tests on five chlorides and bromides, the gap in r²SCAN with a U was up to 1.5 eV too narrow.", "r²SCAN+U+rVV10 can choose the wrong magnetic order, or give one to a crystal that really has none."], "values": {"mean_charges_e": {"Cs": 0.88, "Rb": 0.89, "Mn": 1.44, "Cl": -0.78}, "mean_basin_volumes_Å3": {"Cs": 35.7, "Rb": 29.1, "Mn": 10.9, "Cl": 30.0}}, "structure": {"cell": {"a": 7.182, "c": 27.098}, "sites": [["Cs", "6c", 0, 0, 0.22], ["Rb", "3a", 0, 0, 0], ["Mn", "3b", 0, 0, 0.5], ["Mn", "6c", 0, 0, 0.3849], ["Cl", "9e", 0.5, 0, 0], ["Cl", "18h", 0.1612, 0.8388, 0.5572]], "relaxed_in": "r²SCAN+U+rVV10 (U = 1.7 eV on Mn)", "starting_structure": "a calculated one, made by putting other elements into a structure from the Materials Project or the Crystallography Open Database and relaxing it with the learned potential PET-OMat"}, "ground_state": {"method": "r²SCAN+U+rVV10", "program": "our DFT code", "energy_above_hull_meV_per_atom": 2, "magnetic_order": "antiferromagnetic"}, "run_times": {"this_property": ["Our DFT code, r²SCAN+U+rVV10 single point with Bader charges (30 atoms, 64 k-points, spin-polarised): 55 s on 16 vCPUs (Intel Xeon)."]}}